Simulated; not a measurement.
{"formula": "TlSbS2", "space_group": "P2/c", "property": "the electronic and static permittivities, Born charges and optical vibrations at Γ", "method": {"name": "the dielectric response, starting from the crystal as relaxed in RPBE", "program": "our DFT code", "run_in": "RPBE", "as_run": ["Our DFT code calculated the response to a field and the vibrations at Γ by perturbation theory in RPBE, for the relaxed crystal."], "by_quantity": ["birefringence: RPBE, of the electrons alone, at long wavelengths; in size", "refractive index: RPBE, of the electrons alone, at long wavelengths"], "in_general": "Perturbation theory gives the electronic permittivity and, except in most magnets, the Born charges. Where it can't take the ground state's functional, another stands in. Harmonic vibrations give the ions' part. Against measurements, r²SCAN's electronic permittivity was typically 5% off (HSE06's 2%), at worst 31% high or 66% low, and the top frequency 3%. Across 120 crystals, r²SCAN's static permittivity was typically 4% off below 20, and 21% above. Our DFT code gives the electrons' response and force constants. A repeat uses VASP. Our own scripts take slopes where runs give only forces or Berry phases, impose symmetry and sum rules, find the modes, and apply Gonze and Lee's formulas."}, "notes": ["Our DFT code calculated the response to a field and the vibrations at Γ by perturbation theory in RPBE, for the relaxed crystal."], "caution": "Some of these results are doubtful; see the notes after them.", "structure": {"cell": {"a": 6.69, "b": 7.725, "c": 13.296, "beta": 114.59}, "sites": [["Tl", "4g", 0.1289, 0.237, 0.1233], ["Sb", "4g", 0.4194, 0.1539, 0.8716], ["S", "4g", 0.2247, 0.1543, 0.645], ["S", "4g", 0.3598, 0.1561, 0.3879]], "relaxed_in": "RPBE", "starting_structure": "a measured one from the Crystallography Open Database"}, "values": {"electronic_permittivity": 5.51, "static_permittivity": null, "refractive_index": 2.348, "birefringence": 1.14, "lowest_optical_vibration_at_Γ_in_cm⁻¹": -8, "highest_vibration_at_Γ_without_the_longitudinal_shift_in_cm⁻¹": 328, "highest_vibration_at_Γ_with_the_longitudinal_shift_in_cm⁻¹": 334}, "notes_on_the_results": {"notes": ["Electronic permittivity ε∞, with the ions held: 3.12 along b, and from 4.98 to 8.44 in the plane of a and c, with a mean of 5.51. Well below the gap and above the vibrations, the mean gives a refractive index of 2.348, and the birefringence is 1.140. Light that passes straight through the layers has indices of 2.232 and 2.905, which differ by 0.673.", "Born charges in e, as means over directions: Tl +1.76 (principal values +1.03, +1.70 and +2.54), Sb +2.76 (principal values +0.64, +1.89 and +5.75), S1 −2.32 (principal values −3.94, −2.07 and −0.95), S2 −2.20 (principal values −3.84, −2.09 and −0.67).", "The static permittivity is too unsure to count as a result. A polar vibration, at 8i cm⁻¹, is too near zero to tell whether the crystal would distort, since for such a vibration a real frequency under 20 cm⁻¹ can't be told from an imaginary one. From the electrons and the real vibrations alone, the static permittivity would be 4.15 along b, and from 17.1 to 60.3 in the plane of a and c, with a mean of 27.2.", "Optical vibrations at Γ, without the longitudinal shift, run from 8i to 328 cm⁻¹, and number 45. The lowest one's kinetic energy is 39% Sb, 35% S and 26% Tl, and the highest one's 80% S and 20% Sb. With the field that a long polar wave brings, the highest frequency in any direction is 334 cm⁻¹.", "By site, the lowest vibration's kinetic energy is 39% Sb, 26% Tl, 23% S2 and 12% S1."], "on_the_method": {"caveats": ["The static permittivity is too unsure to count as a result. A polar vibration, at 8i cm⁻¹, is too near zero to tell whether the crystal would distort, since for such a vibration a real frequency under 20 cm⁻¹ can't be told from an imaginary one."]}}, "run_times": {"this_calculation": ["Our DFT code, RPBE DFPT Γ-point phonons, permittivity and Born charges with their ground state (16 atoms, 24 k-points, further k-points of its own for the field's response): 84 s on 16 vCPUs (AMD EPYC).", "Our DFT code, RPBE DFPT Γ-point phonons with their ground state (16 atoms, 108 k-points): 81 s on 16 vCPUs (AMD EPYC).", "Together these used 44 vCPU-minutes."]}}